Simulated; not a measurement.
{"formula": "Hf2W3Si4", "space_group": "P2_1/c", "property": "orbital make-up of the electronic states", "method": {"name": "r²SCAN, with Löwdin's projections of the states", "program": "our DFT code", "known_error": "In our tests on 61 crystals, our DFT code and VASP agreed within 0.05 eV on a centre and 1 point on a share nine times in ten, but another choice of orbitals often changes a share by 10 to 60% of itself, and typically moves a centre by 0.1 eV, or by 0.3 for an early metal's d and 0.7 for a metal's p."}, "notes": ["Our DFT code projects the states on free atoms' orbitals, made orthogonal by Löwdin's method, and our own script averages over energy, so counts and shares are approximate.", "A shell's centre is the mean energy of the middle 80% of its filled states, over all its element's atoms, and its marks are the means around their 10% and 90% points. Its count includes its share of the bonds, so a formally empty shell has one too.", "Energies are from the Fermi level, and states are counted down to −17 eV. A shell may have gaps between its marks, so its centre is a mean and needn't be a level. Weight in a distant band can pull a mark far out, and the centre too.", "Densities of states are of both spins, and are converged to about 5%, except beside narrow peaks and in dips. Those at the Fermi level are averaged over about 0.1 eV, so beside a steep edge they take in its tail.", "The rest of the states lies in shells that aren't named, such as most elements' outer s, or in no orbital, as between the atoms. Most metals' empty p shells aren't projected on, so their neighbours' counts and shares take in part of that weight.", "These states are calculated without spin–orbit coupling, which would split Hf 5d and W 5d."], "caution": "The crystal's structure or ground state is in some doubt; see the notes after the results.", "structure": {"cell": {"a": 6.663, "b": 6.71, "c": 6.554, "beta": 109.17}, "sites": [["Hf", "4e", 0.3094, 0.1681, 0.439], ["W", "2a", 0, 0, 0], ["W", "4e", 0.2572, 0.6622, 0.25], ["Si", "4e", 0.0006, 0.1317, 0.6307], ["Si", "4e", 0.4162, 0.5417, 0.6398]], "relaxed_in": "r²SCAN", "starting_structure": "a calculated one from the Alexandria database"}, "values": {"filled_shells": {"Hf 5d": {"electrons_per_atom": 3.2, "centre_eV": -3.44, "lower_mark_eV": -8.1, "upper_mark_eV": -0.9}, "W 5d": {"electrons_per_atom": 5.3, "centre_eV": -3.38, "lower_mark_eV": -7.1, "upper_mark_eV": -0.7}, "Si 3p": {"electrons_per_atom": 2.8, "centre_eV": -4.74, "lower_mark_eV": -8.1, "upper_mark_eV": -2.4}}, "states_at_the_fermi_level_per_eV_per_atom": 0.51, "mean_states_per_eV_per_atom_in_ranges_from_the_fermi_level": {"−1.5 to 0 eV": 0.33, "−0.3 to 0 eV": 0.42, "0 to 0.3 eV": 0.56, "0 to 1.5 eV": 0.64}, "shares_at_the_fermi_level_percent": {"W 5d": 59, "Hf 5d": 24, "Si 3p": 10, "the rest": 8}, "states_at_the_fermi_level_per_eV_per_atom_of_its_element": {"Hf 5d": 0.54, "W 5d": 0.9, "Si 3p": 0.11}}, "ground_state": {"method": "r²SCAN", "program": "our DFT code", "energy_above_hull_meV_per_atom": 37, "magnetic_order": "none"}, "notes_on_the_results": {"notes": ["Within 1.5 eV of the Fermi level the density of states, per eV and atom and averaged over about 0.1 eV, is highest (0.87) at +1.30 eV. Within 1.5 eV of the Fermi level it is lowest (0.12) at −1.20 eV.", "The remaining notes are on the crystal's structure and ground state.", "Another structure of this formula, one built by analogy with a form of Hf₂Mo₃Si₄, in space group Pnma, lies 20 meV per atom below the crystal."]}, "run_times": {"this_property": ["Our DFT code, r²SCAN single point with density of states (18 atoms, 6×6×6 k-mesh, 1,210-point k-mesh for the density of states): 2.8 min on 16 vCPUs (Intel Xeon)."]}}